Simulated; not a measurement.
{"step": "CO* → C* + O*", "face": "tetragonal MoSi₂(110)", "about": "Part of a network of reactions for the thermal atomic layer deposition of MoSi2 on itself. The slab was cut from the crystal at rev-vdW-DF2's lattice (a = 3.215, c = 7.867 Å), and is 6.8 Å thick, with its lowest 50% of atoms held and Mo and Si outermost. In rev-vdW-DF2 its surface energy is 8% above that of the lowest face that was tried, (112), at chemical potentials midway between those of the film's equilibria with its two neighbouring solids. In rev-vdW-DF2's tests of this slab with Cl, CO and an adatom, a finer k-mesh than the energies' moved an energy of adsorption by up to 0.005 eV (0.2%), a wider cell (where the site was the same) by 0.007 eV (0.3%), and more held layers by 0.04 eV (2.1%), where the percentages are of those energies' mean size. The film is taken to be this form of the crystal, though it may grow in another, or be amorphous.", "method": "Plane-wave PAW DFT in our DFT code. rev-vdW-DF2 made the structures and vibrations, from starts that learned potentials proposed, and r²SCAN+rVV10, optB88-vdW and RPBE are single points on those structures. optB88-vdW is close kin to rev-vdW-DF2, so their agreement shows little, and RPBE has no dispersion, so it binds large fragments too weakly. A star marks what is adsorbed. Each fragment is alone in its cell on a clean face, where a film that grows is crowded and rough. Energies are electronic, with no zero-point energy unless they say so. The slab is Mo28Si56, with its lowest 42 atoms held, in a cell of 1.25 nm² by 22.5 Å, with a dipole correction. Its k-mesh is 2×2 shifted for structures and 3×3 for energies, which are extrapolated from a Gaussian smearing of 0.2 eV. Each energy had a search for lower electronic states. rev-vdW-DF2's also tested for a magnet, and the other methods have spin only where it found one. Wavenumbers are with the slab held still, so by the reduced mass the stretch of a bond to one of its atoms is too low, by up to about half where that atom is much the lighter. Reactants and products are each at their lowest found, and apart, from runs that aren't among those timed here. Free molecules and solids were relaxed in rev-vdW-DF2 too, in cells and meshes of their own, and each method has one cutoff for them and the slab. Atoms count as bonded within 1.22 times the sum of their covalent radii plus 0.1 Å, and hollows of different stacking aren't told apart.", "search": "The learned potential PET-MAD began 18 scans and 40 guesses with the bonds half made, and refined the lowest, which it also tried at 24 other places. Another learned potential climbed from 32 copies of the lowest tops. DFT tried 2 of the lowest paths, and a lower one may exist. Moves between sites and conformers are taken to be faster than the step. One calculator jumped between all these structures, which is the likely cause of any warning on its trajectory's energy.", "known_errors": ["Against 15 barriers of small molecules on Ru, Rh, Ir and NiAl, derived from measurements (three are those of functionals that match molecular beams, one of them RPBE), the mean absolute error was 0.41 eV (46% of the mean size) in rev-vdW-DF2, 0.50 (55%) in r²SCAN+rVV10, 0.35 (39%) in optB88-vdW and 0.16 (18%) in RPBE. On average rev-vdW-DF2 put the 7 from the gas 0.56 eV (77%) too low, the 5 splittings on the surface 0.29 eV (31%) too low and the 3 recombinations 0.28 eV (22%) too high. In rev-vdW-DF2, 29 differences between them of over 0.2 eV (0.87 on average) were 58% off, and 86% had the right sign. So rev-vdW-DF2 missed our pass mark (0.2 eV and 25%, with differences under 50% off and 85% right in sign). RPBE met it. Trends between faces are barely tested. No measured case had a halogen, a precursor or a large ligand, or was on Mo or a silicide.", "A random 162 steps were searched again on PET-MAD alone, about three times as hard and from another seed. In rev-vdW-DF2 its top was over 0.1 eV lower (about 14% of a typical barrier) in 24, and that much higher in 11. Only 10 of the lower ones were converged saddles that lead to the products, and those were at most 0.5 eV lower.", "As a test of the program alone, VASP made r²SCAN+rVV10 single points on the same structures for 1099 steps of smaller fragments without spin. Its barriers differed from our DFT code's by a mean 0.004 eV (0.6% of their mean size), and by at most 0.03."], "outcome": "The top is a saddle that was converged on DFT's forces, with a negative curvature along its mode. DFT relaxations from its two sides gave the structures before and after it. Those could stop at 0.05 eV/Å, so either may be a shelf and no true minimum.", "top_above_the_reactants_eV": {"rev-vdW-DF2": 1.7, "r²SCAN+rVV10": 1.69, "optB88-vdW": 1.68, "RPBE": 2.04, "range": "0.36 eV, 20% of their mean size (0.02 eV without RPBE)"}, "top_above_the_free_molecule_eV": {"rev-vdW-DF2": -0.33, "r²SCAN+rVV10": -0.39, "optB88-vdW": -0.31, "RPBE": 0.42, "range": "0.81 eV, 223% of their mean size (0.08 eV without RPBE)", "signs": "differ, but only by RPBE's"}, "reaction_energy_eV": {"rev-vdW-DF2": -0.33, "r²SCAN+rVV10": -0.55, "optB88-vdW": -0.36, "RPBE": 0.07, "range": "0.62 eV, 189% of their mean size (0.22 eV without RPBE)", "signs": "differ, but only by RPBE's"}, "rates": {"about": "By transition-state theory, at kT/h over the highest in free energy of the top and the two sides, with no tunnelling, diffusion or count of equivalent paths. Where two fragments meet, a constant is per site, and is to be multiplied by both coverages. The adsorbate's atoms vibrate harmonically on a rigid slab, with imaginary modes and those under 50 cm⁻¹ raised to that, which understates the entropy of what is loosely bound.", "°C": [200, 300, 400], "forward": {"rev-vdW-DF2_zero_point_change_to_the_top_eV": -0.05, "rev-vdW-DF2_prefactor_over_the_top_at_300_°C_per_s": "3.6e+11", "log10_rate_constant_per_s": {"rev-vdW-DF2": [-5.9, -2.9, -0.7], "r²SCAN+rVV10": [-5.9, -2.8, -0.7], "optB88-vdW": [-5.7, -2.7, -0.6], "RPBE": [-9.6, -5.9, -3.3], "range": [3.9, 3.2, 2.7], "range_without_RPBE": [0.2, 0.2, 0.1]}}, "backward": {"rev-vdW-DF2_zero_point_change_to_the_top_eV": -0.02, "rev-vdW-DF2_prefactor_over_the_top_at_300_°C_per_s": "4.5e+12", "log10_rate_constant_per_s": {"rev-vdW-DF2": [-8.7, -5.0, -2.3], "r²SCAN+rVV10": [-11.1, -6.9, -4.0], "optB88-vdW": [-8.9, -5.1, -2.5], "RPBE": [-8.2, -4.5, -2.0], "range": [2.9, 2.4, 2.0], "range_without_RPBE": [2.4, 1.9, 1.7]}}, "from_the_gas": {"about": "Of an ideal gas that is trapped at every collision, and then either leaves or takes this step, on 15 sites a nm².", "collisions_per_site_and_s_at_10_Pa": [15000.0, 14000.0, 13000.0], "log10_chance_per_collision": {"rev-vdW-DF2": [-0.7, -1.2, -1.6], "r²SCAN+rVV10": [-0.3, -0.8, -1.1], "optB88-vdW": [-0.9, -1.4, -1.7], "RPBE": [-8.6, -7.8, -7.2], "range": [8.3, 7.0, 6.1], "range_without_RPBE": [0.6, 0.6, 0.6]}}}, "in_rev-vdW-DF2": {"apart": {"CO*": "C to 1 Mo", "C*": "C to 2 Mo and 2 Si", "O*": "O to 1 Mo and 2 Si"}, "along_the_path": {"before": {"eV_against_the_top_on_the_structures_mesh": -0.28, "parting_C1–O2_Å": 1.44, "bonded": "C to 1 Mo and 2 Si; O to 1 Mo and 1 Si"}, "top": {"eV_against_the_top_on_the_structures_mesh": 0.0, "parting_C1–O2_Å": 1.87, "bonded": "C to 1 Mo and 2 Si; O to 1 Mo and 1 Si"}, "after": {"eV_against_the_top_on_the_structures_mesh": -1.78, "parting_C1–O2_Å": 2.9, "bonded": "C to 2 Mo and 2 Si; O to 1 Mo and 2 Si"}}, "at_the_top": {"bonds_to_the_slab_Å": {"C1–Si(s)": [1.84, 2.27], "C1–Mo(s)": [1.98], "O2–Si(s)": [1.7], "O2–Mo(s)": [2.21]}, "bader_charge_e": -2.33, "bader_charges_e": {"C1": -1.11, "O2": -1.22}, "work_function_eV": {"clean": 4.45, "with_it": 4.81}, "d_band_centre_of_the_bonded_atoms_when_clean_eV": -0.11, "largest_move_of_a_slab_atom_Å": 0.3, "wavenumbers_cm-1": "371i 277 333 517 605 646", "structure_Å": "C1 0.00 0.00 1.20; O2 0.79 -1.69 1.37; Si(s) 1.68 -1.03 0.08; Si(s) -1.27 -0.70 0.06; Mo(s) 0.71 1.37 -0.04; Mo(s) -0.15 -3.10 -0.05"}}, "notes": ["No barrier was sought between the gas and its adsorbed state."], "run_times": ["a search for a fragment's poses with the learned potential PET-MAD (86 atoms): 232 s on 16 vCPUs (Intel Xeon).", "a search for a step's saddles with the learned potential PET-MAD (86 atoms): 617 s on 16 vCPUs (Intel Xeon).", "rev-vdW-DF2 search for a saddle and its ends in our DFT code, with the learned potential PET-MAD choosing the steps (86 atoms): 655 s on 16 vCPUs (Intel Xeon).", "rev-vdW-DF2 relaxation of a slab in our DFT code (84 atoms): 23 s on 16 vCPUs (AMD EPYC).", "rev-vdW-DF2 single point on a slab in our DFT code, with a search for lower electronic states, 3 runs (84 to 86 atoms): 35 to 334 s each on 16 vCPUs (AMD EPYC, Intel Xeon).", "r²SCAN+rVV10 single point on a slab in our DFT code, with a search for lower electronic states, 2 runs (84 to 86 atoms): 190 to 251 s each on 16 vCPUs (Intel Xeon).", "optB88-vdW single point on a slab in our DFT code, with a search for lower electronic states, 2 runs (84 to 86 atoms): 53 to 63 s each on 16 vCPUs (AMD EPYC, Intel Xeon).", "RPBE single point on a slab in our DFT code, with a search for lower electronic states, 2 runs (84 to 86 atoms): 31 to 101 s each on 16 vCPUs (AMD EPYC, Intel Xeon).", "searches for saddles and their ends with a learned potential, and not DFT (86 atoms): 17 s on one shared H100.", "rev-vdW-DF2 force constants of an adsorbate by finite differences in our DFT code (86 atoms): 239 s on 16 vCPUs (Intel Xeon)."]}